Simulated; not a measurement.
{"formula": "IrAs3", "space_group": "Im-3", "property": "refractive index and optical absorption", "method": {"name": "r²SCAN by independent particles, moved to HSE06's gap, without excitons, local fields, phonons or spin–orbit coupling", "program": "dft", "known_error": "In our tests on 54 crystals with direct gaps over 1.2 eV, it missed the refractive index measured below the gap by 3% on average, while Abbe numbers were about a quarter too high, and absorption near the edge was often only half the measured."}, "notes": ["The onsets share the error of HSE06's gap. In our tests on nine compounds of Pd, Pt or Ir without moments, none an oxide, fluoride or chloride, HSE06 missed the measured gap by 0.3 eV on average, either way."], "caution": "Some of these results are doubtful; see the notes after them.", "values": {"refractive_index_at_long_wavelengths": 3.88, "electronic_permittivity": 15.1, "refractive_index_at_589_nm": 4.36, "abbe_number": null, "onset_of_direct_absorption_at_1_per_μm_eV": 0.87, "onset_above_band_gap_eV": 0.12, "onset_of_direct_absorption_at_10_per_μm_eV": 2.28, "direct_absorption_at_589_nm_per_μm": 5.2, "efficiency_of_an_ideal_solar_cell_0.5_μm_thick_by_direct_absorption_percent": 22.1}, "structure": {"cell": {"a": 8.514}, "sites": [["Ir", "8c", 0.25, 0.25, 0.25], ["As", "24g", 0, 0.1451, 0.3479]], "relaxed_in": "r²SCAN", "starting_structure": "a measured one from the Crystallography Open Database"}, "ground_state": {"method": "r²SCAN", "program": "dft", "energy_above_hull_meV_per_atom": 0, "magnetic_order": "none"}, "notes_on_the_results": {"notes": ["Every transition is moved up by 0.41 eV, which makes the least direct gap 0.80 eV, as in HSE06. The band gap in HSE06 is 0.76 eV, and without phonons nothing is absorbed between the two.", "The transition across r²SCAN's least direct gap, at Γ, is allowed: its Kane energy 2|p|²/m is 6.71 eV, as a mean over polarisations. That is summed over the 3 transitions within about 0.03 eV of the lowest.", "Up to 8 eV, the mean ε₂, smoothed, has a peak of 26 at 4.2 eV.", "Light of 589 nm lies above the direct gap, so the index there is the real part of a complex one, which we haven't tested and which can change fast with the wavelength. The index rises by 0.6444 from 656 to 486 nm, for an Abbe number of 5.2, which doesn't count, since the crystal absorbs at or near those wavelengths.", "Sunlight (AM1.5G) offers 57.3 mA/cm² above the band gap of 0.76 eV, of which a film 500 nm thick on a mirror, with no reflection at its front, absorbs 50.7. With only the radiative loss of a perfect absorber with that gap, a film's efficiency would be 22.1%. That is as uncertain as the absorption near the edge.", "The shift exceeds the gap that it corrects, so the strength of the absorption near the edge is uncertain.", "The remaining notes are on the crystal's structure and ground state.", "In r²SCAN, a gap as narrow as this crystal's is often half the real one, or less."]}, "run_times": {"this_property": ["HSE06 single point (16 atoms, 4×4×4 k-mesh): 33 s on 16 vCPUs (AMD EPYC).", "r²SCAN single point with independent-particle optics, 2 runs (16 atoms, 5×5×5 k-mesh): 15 s (1 k-point for the optics, 40 empty bands) and 4.6 min (81 empty bands) on 4 vCPUs (AMD EPYC).", "Together these used 28 vCPU-minutes."]}}